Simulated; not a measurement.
{"fragment": "SiH3N(CH3)2", "formula": "SiC2H9N", "covered_by": "I*, 8 in the cell, or 5.9 a nm²", "face": "C54-TiSi₂(111)", "about": "Part of a network of reactions for the thermal atomic layer deposition of TiSi2 on itself. The slab was cut from the crystal at rev-vdW-DF2's lattice (a = 4.805, b = 8.267, c = 8.541 Å), and is 6.9 Å thick, with its lowest 42% of atoms held and Si outermost. In rev-vdW-DF2 it had the lowest surface energy of 26 endings of 9 low-index faces that aren't polar, each in its smallest cell, at chemical potentials midway between those of the film's equilibria with its two neighbouring solids. In rev-vdW-DF2's tests of this slab with Cl, CO and an adatom, a finer k-mesh than the energies' moved an energy of adsorption by up to 0.01 eV (1.1%), a wider cell (where the site was the same) by 0.006 eV (0.5%), and more held layers by 0.04 eV (3.5%), where the percentages are of those energies' mean size. The film is taken to be this form of the crystal, though it may grow in another, or be amorphous.", "method": "Plane-wave PAW DFT in our DFT code. rev-vdW-DF2 made the structures and vibrations, from starts that learned potentials proposed, and r²SCAN+rVV10, optB88-vdW and RPBE are single points on those structures. optB88-vdW is close kin to rev-vdW-DF2, so their agreement shows little. RPBE has no dispersion, so it binds large fragments too weakly, to the slab and to each other. A star marks what is adsorbed. Energies are electronic, with no zero-point energy unless they say so. PET-MAD ran with D3 dispersion. The slab is Ti24Si48, with its lowest 30 atoms held, in a cell of 1.36 nm² by 27.5 Å, with a dipole correction. Its k-mesh is 2×2 shifted for structures and 3×3 for energies, which are extrapolated from a Gaussian smearing of 0.2 eV. Each energy had a search for lower electronic states. rev-vdW-DF2's also tested for a magnet, and the other methods have spin only where it found one. In a bond or a structure the slab's atoms are marked (s) and the layer's (l), and z is from the slab's highest atom under the layer alone. Atoms count as bonded within 1.22 times the sum of their covalent radii plus 0.1 Å, and hollows of different stacking aren't told apart. Wavenumbers are with the slab held still, so by the reduced mass the stretch of a bond to one of its atoms is too low, by up to about half where that atom is much the lighter. The layer is held still too, so the stretch of a heavy atom's bond to one of its light atoms can be several times too low. The layer's copies are spectators, and whatever the equation names is added to them. Every structure has that same count, which stay whole on the slab but are arranged anew, and its energy is taken against the layer alone, as its own search arranged it, which needn't be the lowest way. What is added can squeeze the spectators into the rest of a small cell, which can cost more than on a wide face at this coverage. Only a metal atom that is added, bare or in a complex, may bond to spectators, and not if one of its ligands is their like. Any other bond to one counts as another species, and so as another step. Whether such a layer would form, or last at a process's temperature, isn't tested here.", "the_layer_alone_in_rev-vdW-DF2": {"copies_by_their_bonds": {"I to 1 Si and 1 Ti": 6, "I to 1 Si": 2}}, "known_errors": ["Against 9 binding energies of H, O and small molecules on Ru, Rh and Ir, derived from measurements, the mean absolute error was 0.33 eV (29% of the mean size) in rev-vdW-DF2, 0.49 (43%) in r²SCAN+rVV10, 0.33 (29%) in optB88-vdW and 0.29 (25%) in RPBE. In rev-vdW-DF2, all of them were too strong. RPBE's error is mostly that of NH₃ and two alkanes, which it binds too weakly or not at all. In rev-vdW-DF2, 7 differences between them of over 0.2 eV (0.61 on average) were 25% off, and 100% had the right sign. So rev-vdW-DF2 missed our pass mark (0.2 eV and 25%, with differences under 50% off and 85% right in sign). Trends between faces are barely tested. No measured case had a halogen, a precursor or a large ligand, or was on Mo or a compound.", "That check is of clean faces. Among spectators only two values were checked, water's binding among O on Ru and CO's barrier to burning among O on Rh (with 0.44 of a layer, against the measured 0.5), and the mean absolute error was 0.18 eV (20% of the mean size) in rev-vdW-DF2, 0.33 (37%) in r²SCAN+rVV10, 0.18 (21%) in optB88-vdW and 0.27 (30%) in RPBE. These are too few for a pass.", "A lower arrangement may exist. A fragment that is no step's reactant has seldom had such a start.", "Of 161 random states and tops on covered faces, a search twice as long from another seed found one lower by over 0.1 eV for 29 (18%), by 1.12 eV at most, and only a higher one for 25. It found one for 1 of the 2 that had none.", "In 14 random cases with no spin in the narrower cells, VASP's r²SCAN+rVV10 gave the saddles' heights over their two ends within 0.008 eV of this program's on average (1.0% of their mean size), and 0.04 eV at worst."], "search": "The learned potential PET-MAD relaxed 112 starts, and then 144 changes to the lowest. The starts brought the free molecule down onto the layer or into a hole in it, or took its poses from the clean face, so a lower form may lie behind a barrier. Some were set aside, as it bonded to a spectator (25 starts); one of the slab's atoms left its site (3 starts); two spectators came within bonding distance (2 starts); it broke up (1 start). Another learned potential relaxed the lowest again. DFT relaxed 6 of the proposed structures.", "reaction": "SiH3N(CH3)2(g) → SiH3N(CH3)2*", "its_energy_eV": {"covered": {"rev-vdW-DF2": -0.49, "r²SCAN+rVV10": -0.46, "optB88-vdW": -0.61, "RPBE": 0.43, "range": "1.04 eV, 209% of their mean size (0.15 eV without RPBE)", "signs": "differ, but only by RPBE's"}, "clean": {"rev-vdW-DF2": -1.03, "r²SCAN+rVV10": -1.1, "optB88-vdW": -0.96, "RPBE": -0.02}}, "rise_from_the_clean_face_eV": {"rev-vdW-DF2": 0.55, "r²SCAN+rVV10": 0.65, "optB88-vdW": 0.34, "RPBE": 0.44, "range": "0.31 eV, 63% of their mean size (0.31 eV without RPBE)", "signs": "agree"}, "in_rev-vdW-DF2": {"bonded": "no bond to the slab", "bonded_on_the_clean_face": "N to 1 Si; Si to 1 Si and 1 Ti; H to 1 Ti", "bonds_to_the_slab_Å": "none, and the nearest contact is 2.24 Å", "own_bonds_Å": {"C1–N5": 1.45, "N5–C6": 1.45, "N5–Si10": 1.72, "Si10–H11": 1.49, "Si10–H12": 1.49, "Si10–H13": 1.54}, "bader_charge_e": 0.04, "bader_charges_e": {"C1": 0.35, "N5": -1.45, "C6": 0.35, "Si10": 2.73}, "work_function_eV": {"the_layer_alone": 4.99, "with_it": 4.68}, "wavenumbers_cm-1": "22 34 56 63 76 102 170 220 246 260 274 360 654 657 688 863 901 908 993 1055 1082 1126 1173 1274 1399 1420 1423 1429 1447 1469 1790 2158 2179 2868 2874 2921 2929 3005 3015", "to_the_nearest_spectators_Å": ["H12–I(l) 3.26", "H8–I(l) 3.39", "H11–I(l) 3.48"], "structure_Å": "C1 0.00 0.00 4.73; H2 0.50 -0.83 4.20; H3 0.50 0.94 4.45; H4 0.15 -0.15 5.82; N5 -1.42 0.06 4.43; C6 -2.17 -1.08 4.92; H7 -1.81 -2.03 4.48; H8 -3.24 -0.98 4.67; H9 -2.08 -1.16 6.02; Si10 -2.05 1.15 3.26; H11 -1.34 2.45 3.38; H12 -3.52 1.26 3.47; H13 -1.87 0.72 1.79; I(l) -6.20 1.35 1.60; I(l) -5.20 -2.57 2.41; I(l) 0.66 5.13 2.42"}, "notes": ["SiH3N(CH3)2* is bound differently on the clean face (N to 1 Si; Si to 1 Si and 1 Ti; H to 1 Ti), so the two faces' values are of unlike states."], "doubts": ["Some of these results are doubtful; see the notes after them."], "notes_on_the_results": {"doubts": ["In rev-vdW-DF2 1 of 6 starts of SiH3N(CH3)2* didn't stay as they were. The lowest of those became SiH2N(CH3)2* + H*, 0.65 eV above the given state, which may be short-lived.", "In rev-vdW-DF2 1 of 5 starts of SiH3N(CH3)2* on the clean face didn't stay as they were. The lowest of those became SiH2N(CH3)2* + H*, 0.27 eV above the given state, which may be short-lived."]}, "run_times": ["a search for a fragment's layers with the learned potential PET-MAD (90 atoms): 1,979 s on 16 vCPUs (AMD EPYC).", "anneals by molecular dynamics, and relaxations with a learned potential, and not DFT (80 atoms): 102 s on one shared H100.", "relaxations with a learned potential, and not DFT, 2 runs (80 to 93 atoms): 1 s each on one shared H100.", "rev-vdW-DF2 relaxation of a slab in our DFT code, 11 runs (80 to 93 atoms): 59 to 538 s each on 16 vCPUs (AMD EPYC, Intel Xeon).", "rev-vdW-DF2 single point on a slab in our DFT code, with a search for lower electronic states, 5 runs (80 to 93 atoms): 53 to 881 s each on 16 vCPUs (AMD EPYC, Intel Xeon).", "a search for a fragment's poses with the learned potential PET-MAD (85 atoms): 1,448 s on 16 vCPUs (AMD EPYC).", "a search for a fragment's poses among spectators with the learned potential PET-MAD (93 atoms): 2,023 s on 16 vCPUs (Intel Xeon).", "r²SCAN+rVV10 single point on a slab in our DFT code, with a search for lower electronic states, 3 runs (80 to 93 atoms): 117 to 140 s each on 16 vCPUs (AMD EPYC).", "optB88-vdW single point on a slab in our DFT code, with a search for lower electronic states, 3 runs (80 to 93 atoms): 66 to 125 s each on 16 vCPUs (AMD EPYC, Intel Xeon).", "RPBE single point on a slab in our DFT code, with a search for lower electronic states, 3 runs (80 to 93 atoms): 53 to 58 s each on 16 vCPUs (AMD EPYC, Intel Xeon).", "rev-vdW-DF2 force constants of an adsorbate by finite differences in our DFT code, 3 runs (93 atoms): 344 to 525 s each on 16 vCPUs (AMD EPYC, Intel Xeon).", "rev-vdW-DF2 relaxation with a molecule's height held in our DFT code, with the learned potential PET-MAD choosing the steps, 2 runs (93 atoms): 86 to 134 s each on 16 vCPUs (AMD EPYC)."]}